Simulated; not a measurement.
{"what": "The passage of one Ca atom through monolayer 1H-WS₂ with one S vacancy in the upper face.", "series": ["Metals through monolayer 1H-WS₂ with one S vacancy in the upper face (the metal changes)", "Ca through openings in monolayer 1H-WS₂ (the opening changes)", "Ca through sheets with one chalcogen vacancy in the upper face (the sheet changes)"], "method": "Plane-wave PAW DFT in our DFT code, with a smooth cutoff about 330 eV, Gaussian smearing of 0.01 eV, a dipole correction and a search for lower electronic states at each minimum and top. Structures, and every value that names no other method, are from r²SCAN+rVV10 on Γ alone, at its own lattice constant. The values of HSE06+rVV10, rev-vdW-DF2, RPBE are single points at those structures, and not their own minima or saddles. HSE06's rVV10 has our DFT code's own fitted damping. RPBE has no dispersion. Each value under energies includes the change that r²SCAN+rVV10 gave on a Γ-centred 3×3 k-mesh. The periodic cell is neutral, with one guest, and the sheet free-standing, with no substrate, metal film or field. Energies are static, with no zero-point or thermal terms, and with collinear spin and no spin–orbit coupling.", "search": "The learned potential PET-MAD-S 1.6 proposed the structures: it dropped the atom on up to ten spots of each face (or of one, where they're alike) and put it at 16 random places in the sheet, all within 2.4 Å of the defect's middle, and relaxed 14 ways through, of which 3 had their minima relaxed in DFT. The minima and tops given here were then relaxed in r²SCAN+rVV10, with every atom free and the cell fixed, the tops by a climbing elastic band. The atom was also dropped into the widest channel in r²SCAN+rVV10 itself. The path is the lowest over all those hops, which may be joined through copies by symmetry. Hops that looked far lower than the highest weren't climbed. No path was tried on which the atom stays behind in place of one of the sheet's, so a lower route may exist. The landings and the path were chosen on the coarser k-mesh. In choosing the deepest minimum, one more within 0.15 eV of the lowest was also compared on the finer one.", "lab_check": "The barriers are unchecked, as we found no measured one for a metal's passage through a known opening. Against related measurements, mostly on supported sheets or bulk crystals, r²SCAN+rVV10 missed two of our marks. Taking a top under the free atom's energy plus 0.3 eV as passable, it gave 4 of 5 reported outcomes (3 of them inferred with DFT's help), but not the only one that was blocked, Au at bilayer silica. For K on graphene it gave a binding 46% (0.46 eV) stronger, and a height just over 7% lower, than those on graphite, against marks of 25% and 7%. It met our marks on 6 bond lengths in graphene's holes (1.2% off on average; 4 are EXAFS fits of N-doped carbon powders) and on adatoms' sites and magnetism (5 of 6 right, but not Co's site).", "known_errors": "The search can miss a lower path or minimum. A second one, with other random starts and twice the effort, moved 5 of 58 random cases' barriers by over 0.1 eV: one down by 0.4 eV (53%), and four up by 8 to 14%. Another learned potential led DFT to a barrier over 0.1 eV lower in 2 of 27 (by 4 to 5%), and to such a deeper minimum in 1 of 28 (by 7% of its binding). Cells about twice as large moved 10 barriers by 0.05 eV on average (1.5% of their mean, but 45% of the smallest), and their binding energies by up to 7%, though the cases that depend most on the k-mesh weren't among them. In 4 cases VASP, on the same structures, differed by up to 0.02 eV in the barrier (at most 8%) and up to 0.13 eV in the binding energy (29% of that one).", "definitions": "A minimum counts if the guest has pulled none of the sheet's atoms from its place and lies within 3.2 Å of the defect's axis, or else only where no other was found. A landing is the lowest such one that an atom dropped from that side relaxed into, which can lie within the sheet, or at which the proposed paths stopped at over 2.1 Å from the middle on that side, if the way from there has the same top. A barrier is the path's top over that landing, so it leaves out the energy to get away again afterwards. The binding energy is the free atom's and the empty sheet's, less that of the deepest minimum that counts, which needn't lie on the path. A height is over the sheet's middle plane, as that lies about the atom. The solid metal is fcc Ca.", "empty_sheet": {"cell": "W27S53", "unstrained_lattice_constant_A": 3.17, "faces_are_alike": false, "widest_straight_channel_radius_to_the_nuclei_A": 1.76, "cell_moment_muB": {"r²SCAN+rVV10": 0.0, "HSE06+rVV10": 0.0, "rev-vdW-DF2": 0.0, "RPBE": 0.0}, "highest_filled_and_lowest_empty_level_from_the_upper_vacuum_eV": {"r²SCAN+rVV10": [-5.93, -4.42], "HSE06+rVV10": [-6.2, -4.24]}, "about": "This is the lowest form that was found from starts near the plain cut. One whose atoms have hopped to other sites could be lower.", "largest_move_as_the_opening_relaxed_A": 0.14}, "free_atom_moment_muB": {"r²SCAN+rVV10": 0.0, "HSE06+rVV10": 0.0, "rev-vdW-DF2": 0.0, "RPBE": 0.0}, "outcome": "In r²SCAN+rVV10 the cell's moment is 2 μB at the upper landing and 0 at the top, so the barrier assumes that the spin changes freely on the way.", "energies": {"barrier_from_above_eV": {"r²SCAN+rVV10": 8.76, "HSE06+rVV10": 8.72, "rev-vdW-DF2": 8.4, "RPBE": 8.83}, "barrier_from_below_eV": {"r²SCAN+rVV10": 7.33, "HSE06+rVV10": 7.18, "rev-vdW-DF2": 7.13, "RPBE": 7.51}, "binding_energy_eV": {"r²SCAN+rVV10": 3.66, "HSE06+rVV10": 3.51, "rev-vdW-DF2": 3.07, "RPBE": 2.53}, "top_over_the_free_atom_eV": {"r²SCAN+rVV10": 5.1, "HSE06+rVV10": 5.2, "rev-vdW-DF2": 5.32, "RPBE": 6.3}, "deepest_minimum_over_the_solid_metal_eV": {"r²SCAN+rVV10": -1.43}, "top_over_the_solid_metal_eV": {"r²SCAN+rVV10": 7.33}, "deepest_minimum_over_an_adatom_on_the_perfect_sheet_eV": {"r²SCAN+rVV10": -2.45, "HSE06+rVV10": -2.55, "rev-vdW-DF2": -2.21, "RPBE": -2.28}, "top_over_an_adatom_on_the_perfect_sheet_eV": {"r²SCAN+rVV10": 6.31, "HSE06+rVV10": 6.16, "rev-vdW-DF2": 6.18, "RPBE": 6.55}}, "agreement": {"barrier_from_above": "The 4 functionals span 0.43 eV (5% of r²SCAN+rVV10's value), and agree on the sign.", "binding_energy": "The 4 functionals span 1.13 eV (31% of r²SCAN+rVV10's value), and agree on the sign.", "top_over_the_free_atom": "The 4 functionals span 1.20 eV (24% of r²SCAN+rVV10's value), and agree on the sign."}, "rates": {"about": "log₁₀ of the passages a second of an atom at the upper landing, by Arrhenius's law with an assumed, and not calculated, attempt frequency of 10¹³ per second. It leaves out getting away on the far side, and the atom's leaving by easier ways.", "at_100_C": {"r²SCAN+rVV10": -105.3, "HSE06+rVV10": -104.8, "rev-vdW-DF2": -100.5, "RPBE": -106.3, "spread_in_decades": 5.8}, "at_400_C": {"r²SCAN+rVV10": -52.6, "HSE06+rVV10": -52.3, "rev-vdW-DF2": -49.9, "RPBE": -53.1, "spread_in_decades": 3.2}}, "landing_from_above": {"height_A": 2.54, "nearest_neighbours_A": {"W": [3.11, 3.11, 3.12]}, "guest_hirshfeld_moment_muB": 0.22, "guest_bader_charge_e": 1.45, "largest_move_of_a_sheet_atom_A": 0.08, "cell_moment_muB": {"r²SCAN+rVV10": 2.0, "HSE06+rVV10": 2.0, "rev-vdW-DF2": 2.0, "RPBE": 2.0}, "highest_filled_and_lowest_empty_level_from_the_upper_vacuum_eV": {"r²SCAN+rVV10": [-4.55, -3.79], "HSE06+rVV10": [-4.84, -3.6]}}, "landing_from_below": {"height_A": -3.37, "nearest_neighbours_A": {"S": [2.6, 2.6, 2.61], "W": [3.38]}, "guest_hirshfeld_moment_muB": 0.0, "guest_bader_charge_e": 1.51, "largest_move_of_a_sheet_atom_A": 0.15, "cell_moment_muB": {"r²SCAN+rVV10": 0.0, "HSE06+rVV10": 0.0, "rev-vdW-DF2": 0.0, "RPBE": 0.0}, "highest_filled_and_lowest_empty_level_from_the_upper_vacuum_eV": {"r²SCAN+rVV10": [-4.76, -4.2], "HSE06+rVV10": [-4.99, -4.21]}}, "top_of_the_path": {"height_A": -0.59, "nearest_neighbours_A": {"S": [2.38, 2.72, 2.72], "W": [2.45, 2.8, 2.8, 3.37, 3.37]}, "guest_hirshfeld_moment_muB": 0.0, "guest_bader_charge_e": 1.19, "sheet_bonds_opened": ["S–W from 2.38 to 4.76 Å"], "sheet_bonds_made": ["S–W from 4.08 to 2.48 Å", "S–W from 4.02 to 2.50 Å"], "largest_move_of_a_sheet_atom_A": 1.67, "cell_moment_muB": {"r²SCAN+rVV10": 0.0, "HSE06+rVV10": 0.0, "rev-vdW-DF2": 0.0, "RPBE": 0.0}, "highest_filled_and_lowest_empty_level_from_the_upper_vacuum_eV": {"r²SCAN+rVV10": [-5.28, -4.73], "HSE06+rVV10": [-5.53, -4.61]}, "energy_of_bending_the_sheet_alone_eV": 7.68}, "path": {"about": "From above to below, in r²SCAN+rVV10, without the finer mesh. Energies count from the landing from above, and the images' include the smearing's entropy.", "steps": [{"minimum_eV": 0.0, "height_A": 2.54, "nearest_neighbours_A": {"W": [3.11, 3.11, 3.12]}}, {"hop": "climbed", "top_eV": 8.71, "images_height_A": [2.54, 2.04, 1.55, 0.64, -0.59, -1.67, -2.75, -3.2, -3.37], "images_eV": [0.0, 2.25, 5.17, 7.31, 8.71, 7.71, 5.85, 2.7, 1.45], "images_cell_moment_muB": [2.0, 2.0, 2.0, 0.0, 0.0, 0.0, 0.0, 0.0, 0.0]}, {"minimum_eV": 1.45, "height_A": -3.37, "nearest_neighbours_A": {"S": [2.6, 2.6, 2.61], "W": [3.38]}}], "crosses_this_far_from_the_axis_A": 1.1, "higher_paths_tops_eV": [9.54, 9.84]}, "structures": {"about": "Cartesian positions in Å, from r²SCAN+rVV10, of the guest and of 24 of the sheet's atoms about its way.", "cell": [[14.265, 8.236, 0.0], [-14.265, 8.236, 0.0], [0.0, 0.0, 17.0]], "empty": ["W 3.14 -1.81 -0.03", "W 1.51 0.87 -0.09", "S 3.07 0.00 1.52", "S 3.16 0.02 -1.60", "W 4.73 0.92 0.00", "W -1.51 0.87 -0.09", "S 0.00 0.00 -1.70", "W -3.16 3.64 0.00", "S -1.54 2.66 1.52", "S -1.60 2.73 -1.60", "W 0.00 3.63 -0.03", "S 1.54 2.66 1.52", "S 1.60 2.73 -1.60", "W 3.16 3.64 0.00", "S 4.74 2.74 1.58", "S 4.76 2.75 -1.55", "W -3.14 -1.81 -0.03", "S -1.54 -2.66 1.52", "S -1.56 -2.75 -1.60", "W 0.00 -1.75 -0.09", "S 1.54 -2.66 1.52", "S 1.56 -2.75 -1.60", "S -3.07 0.00 1.52", "S -3.16 0.02 -1.60"], "landing_from_above": ["Ca 0.00 0.00 2.40", "W 3.16 -1.82 -0.05", "W 1.56 0.90 -0.15", "S 3.06 0.00 1.52", "S 3.21 -0.01 -1.63", "W 4.74 0.91 0.00", "W -1.56 0.90 -0.15", "S 0.00 0.00 -1.72", "W -3.16 3.65 0.00", "S -1.53 2.65 1.52", "S -1.60 2.78 -1.63", "W 0.00 3.64 -0.04", "S 1.53 2.65 1.52", "S 1.60 2.78 -1.63", "W 3.16 3.65 0.00", "S 4.73 2.73 1.58", "S 4.76 2.75 -1.54", "W -3.16 -1.82 -0.04", "S -1.53 -2.65 1.52", "S -1.61 -2.77 -1.63", "W 0.00 -1.80 -0.15", "S 1.53 -2.65 1.52", "S 1.61 -2.77 -1.63", "S -3.06 0.00 1.52", "S -3.21 -0.01 -1.63"], "landing_from_below": ["Ca 1.63 0.94 -3.43", "W 3.16 -1.89 -0.05", "W 1.40 0.81 -0.07", "S 3.02 -0.05 1.50", "S 3.19 -0.03 -1.59", "W 4.73 0.91 0.01", "W -1.51 1.02 -0.14", "S -0.09 -0.05 -1.74", "W -3.17 3.67 -0.01", "S -1.55 2.71 1.54", "S -1.64 2.81 -1.66", "W -0.06 3.68 -0.05", "S 1.47 2.64 1.50", "S 1.57 2.78 -1.59", "W 3.16 3.64 0.01", "S 4.72 2.72 1.58", "S 4.76 2.75 -1.54", "W -3.12 -1.80 -0.03", "S -1.47 -2.65 1.49", "S -1.57 -2.77 -1.60", "W 0.13 -1.81 -0.14", "S 1.57 -2.70 1.54", "S 1.62 -2.82 -1.66", "S -3.03 0.05 1.49", "S -3.18 0.02 -1.60"], "top_of_the_path": ["Ca 0.95 0.55 -0.73", "W 3.18 -1.88 -0.05", "W 2.95 1.71 0.07", "S 3.31 -0.09 1.58", "S 3.46 -0.04 -1.58", "W 5.16 0.65 0.07", "W -1.82 0.74 -0.32", "S -0.66 -0.38 -2.22", "W -3.14 3.59 -0.04", "S -1.53 2.49 1.39", "S -1.61 2.73 -1.68", "W -0.04 3.70 -0.05", "S 1.58 2.91 1.58", "S 1.70 3.02 -1.58", "W 3.15 4.15 0.07", "S 4.66 2.69 1.58", "S 4.69 2.71 -1.42", "W -3.29 -1.90 -0.12", "S -1.66 -2.69 1.44", "S -1.82 -2.95 -1.74", "W -0.27 -1.94 -0.32", "S 1.39 -2.57 1.39", "S 1.56 -2.76 -1.68", "S -3.16 -0.09 1.44", "S -3.47 -0.10 -1.74"]}, "run_times": ["relaxation with r²SCAN+rVV10 in our DFT code (3 atoms): 5 s on 8 vCPUs (AMD EPYC).", "starting structures, relaxed by the learned potential PET-MAD-S 1.6 (80 atoms): 53 s on 4 vCPUs (AMD EPYC).", "r²SCAN+rVV10 relaxations in our DFT code, with searches for lower electronic states, 20 runs (80 to 81 atoms): 63 to 605 s each on 16 vCPUs (AMD EPYC, Intel Xeon).", "a search for resting places and paths, by the learned potential PET-MAD-S 1.6 (81 atoms): 1,254 s on 8 vCPUs (AMD EPYC).", "r²SCAN+rVV10 climbing elastic band in our DFT code, with a search for lower electronic states at its top, 3 runs (81 atoms): 947 to 1,271 s each on 16 vCPUs (AMD EPYC, Intel Xeon).", "single points in our DFT code, with searches for lower electronic states, by r²SCAN+rVV10, rev-vdW-DF2, RPBE, 6 runs (1 to 81 atoms): 56 to 669 s each on 16 vCPUs (AMD EPYC, AMD EPYC 9755, Intel Xeon).", "HSE06+rVV10 single point in our DFT code, started from r²SCAN+rVV10's, with searches for lower electronic states, 3 runs (81 atoms): 26 to 57 s each on one H100.", "single points in our DFT code, with searches for lower electronic states, by r²SCAN+rVV10 (80 atoms): 356 s on 16 vCPUs (Intel Xeon).", "HSE06+rVV10 single point in our DFT code, started from r²SCAN+rVV10's, with searches for lower electronic states, 2 runs (1 to 80 atoms): 23 to 33 s each on one H200.", "r²SCAN+rVV10 relaxation of the solid metal in our DFT code (1 atoms): 32 s on 8 vCPUs (AMD EPYC)."]}